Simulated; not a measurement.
{"material": "amorphous La₁O₀.₉₁N₀.₃₉ on 4H-SiC", "family": "amorphous insulators on GaN and silicon carbide", "design": {"channel": "4H-SiC", "host": "La", "guest": null, "share": 0.3, "nitrogen": 0.3}, "what": "one cell of amorphous La₁O₀.₉₁N₀.₃₉", "formula": "La40N16O36", "method": "Quenched from the melt with the learned potential PET-MAD, which also gave the vibrations, and relaxed with its cell in r²SCAN (our DFT code). The gap with vibrations is from one snapshot, so its difference from the gap at rest is noisy. A gap is at Γ. It passes over one filled level for every 20 anions, and up to as many empty ones that are spread over fewer than ten atoms. The optical permittivity is from r²SCAN in VASP.", "check_against_measurements": {"summary": "Barriers for holes were compared with 18 photoemission values from three groups, mostly of simple oxides on GaN. A change of insulator within one group's values was 0.63 eV off, against 1.03 eV for predicting no change, but among the metal oxides alone it was hardly better than predicting no change. Barriers for electrons failed the same check (1.6 eV off, no better than no change), and oxynitrides, the interface's own dipole and the other properties are unchecked.", "properties": {"barrier for holes": {"bar": "missed, with an error in a change of 0.63 eV, where 0.5 was allowed and predicting no change gives 1.03", "least_change_taken_as_resolved": "0.65 eV"}}, "failed": {"barrier for electrons": "an error in a change of 1.63 eV, against a bar of 0.50 and 1.60 for predicting no change"}}, "known_limit": "Against 12 measured cases on GaN and SiC, ten of this method's conduction edges were within about 0.8 eV, as often high as low. MgO's was about 3 eV too low, and that of an oxide of Al and Ti 1.5 eV too high. So a change in the barrier for electrons between insulators was no better than predicting none.", "caveats": ["By our own rule, a cell is partly crystallised if its cations' strongest Bragg peak is over half a perfect crystal's. Glassy ones have 0.15 to 0.4 of it, and some lie between.", "The hybrid's gaps of these glasses can miss those of real films by about 2 eV either way. Silica's is 9.9 eV against a measured 8.9 (Afanas'ev and Stesmans, 2000), and MgO's barriers on GaN are 2.3 eV for holes and 0.1 for electrons, against a measured 1.2 and 2.8 (Supardan and colleagues, 2019)."], "quench_ps": 13.8, "partly_crystallised": false, "density_g_cm3": 5.611, "optical_permittivity_zz": 4.804, "gap_ev": {"r2scan": 2.012, "hse06": 2.705, "dielectric_dependent_pbe0": 3.137, "dielectric_dependent_pbe0_with_vibrations": 2.837}, "cations": {"La": {"anions_around": 5.15, "median_bond_angstrom": 2.435}}, "largest_force_left_ev_angstrom": 0.111, "structure_from_learned_potential": {"lattice_angstrom": [[12.27, 0.0, 0.0], [0.0, 12.27, 0.0], [0.0, 0.0, 12.27]], "sites_fractional": [["La", 0.2943, 0.7865, 0.0419], ["La", 0.9063, 0.0297, 0.369], ["La", 0.1462, 0.7627, 0.6562], ["La", 0.7296, 0.8105, 0.9677], ["La", 0.5884, 0.2796, 0.1592], ["La", 0.1089, 0.1523, 0.6634], ["La", 0.116, 0.2521, 0.3866], ["La", 0.3809, 0.991, 0.6274], ["N", 0.3747, 0.573, 0.4171], ["La", 0.5218, 0.5229, 0.0062], ["N", 0.3612, 0.8058, 0.2157], ["O", 0.3449, 0.8767, 0.459], ["La", 0.3685, 0.2426, 0.7896], ["La", 0.8769, 0.9176, 0.6777], ["N", 0.297, 0.9987, 0.0167], ["N", 0.7593, 0.1528, 0.2746], ["O", 0.4814, 0.3337, 0.3003], ["La", 0.4304, 0.2393, 0.459], ["N", 0.7397, 0.799, 0.7783], ["La", 0.1287, 0.5149, 0.0385], ["La", 0.5862, 0.4429, 0.6746], ["N", 0.2516, 0.1022, 0.3032], ["La", 0.6729, 0.1291, 0.7995], ["O", 0.4921, 0.5584, 0.1963], ["O", 0.8858, 0.5502, 0.4688], ["La", 0.6958, 0.0037, 0.182], ["La", 0.2482, 0.7, 0.3373], ["O", 0.8108, 0.4875, 0.7195], ["La", 0.7823, 0.539, 0.1511], ["La", 0.4493, 0.7272, 0.5294], ["O", 0.355, 0.7224, 0.6985], ["La", 0.3251, 0.5637, 0.7932], ["O", 0.1311, 0.7798, 0.4741], ["La", 0.1683, 0.9637, 0.4275], ["O", 0.5245, 0.5763, 0.8131], ["O", 0.7396, 0.0587, 0.647], ["La", 0.7718, 0.6596, 0.6475], ["La", 0.2608, 0.4635, 0.537], ["O", 0.5251, 0.0879, 0.1549], ["La", 0.8996, 0.0541, 0.9718], ["O", 0.4871, 0.0669, 0.4647], ["O", 0.432, 0.3519, 0.0723], ["O", 0.2054, 0.1824, 0.8338], ["O", 0.0988, 0.3338, 0.5743], ["N", 0.1456, 0.3606, 0.1518], ["O", 0.4804, 0.0882, 0.7956], ["N", 0.1919, 0.959, 0.678], ["N", 0.0404, 0.0982, 0.4839], ["O", 0.2798, 0.3454, 0.3949], ["O", 0.3909, 0.4107, 0.6926], ["La", 0.5593, 0.5014, 0.3817], ["La", 0.9605, 0.2856, 0.1267], ["O", 0.976, 0.0318, 0.8047], ["La", 0.4125, 0.9804, 0.295], ["O", 0.6738, 0.4094, 0.0381], ["N", 0.1421, 0.6333, 0.1816], ["O", 0.598, 0.8926, 0.3025], ["La", 0.6473, 0.9636, 0.502], ["La", 0.7925, 0.3965, 0.8917], ["O", 0.7, 0.4149, 0.2759], ["N", 0.5376, 0.8682, 0.6228], ["La", 0.4808, 0.0104, 0.9813], ["O", 0.0469, 0.119, 0.0727], ["O", 0.0251, 0.8928, 0.3065], ["O", 0.9269, 0.4586, 0.0391], ["O", 0.1622, 0.563, 0.695], ["O", 0.1118, 0.8284, 0.9812], ["O", 0.8378, 0.2258, 0.9358], ["O", 0.6022, 0.6014, 0.5512], ["O", 0.1186, 0.5491, 0.4498], ["O", 0.3077, 0.5834, 0.9772], ["La", 0.2298, 0.1533, 0.1199], ["La", 0.0091, 0.7955, 0.145], ["O", 0.3182, 0.1813, 0.6177], ["O", 0.5895, 0.3512, 0.5065], ["N", 0.8328, 0.8958, 0.4817], ["La", 0.5373, 0.7713, 0.7901], ["N", 0.9536, 0.7304, 0.6328], ["La", 0.5407, 0.7446, 0.1804], ["La", 0.9931, 0.4974, 0.6096], ["La", 0.7832, 0.3022, 0.394], ["La", 0.1614, 0.9893, 0.8791], ["N", 0.6738, 0.6522, 0.056], ["O", 0.9033, 0.6633, 0.2402], ["N", 0.504, 0.8203, 0.9857], ["N", 0.9497, 0.3278, 0.3125], ["La", 0.9424, 0.7444, 0.4341], ["O", 0.6941, 0.0203, 0.9674], ["O", 0.6317, 0.3119, 0.8015], ["La", 0.3347, 0.4297, 0.2244], ["La", 0.0148, 0.5144, 0.3055], ["O", 0.8539, 0.9021, 0.0914]]}, "structure_after_r2scan": {"lattice_angstrom": [[12.974, -0.461, 0.194], [-0.461, 12.108, 0.305], [0.194, 0.305, 12.003]], "sites_fractional": [["La", 0.2525, 0.78, 0.0588], ["La", 0.9232, 0.0618, 0.3613], ["La", 0.1187, 0.7646, 0.652], ["La", 0.7259, 0.8027, 0.9692], ["La", 0.6283, 0.2404, 0.1923], ["La", 0.1275, 0.1376, 0.6557], ["La", 0.1227, 0.2835, 0.3845], ["La", 0.3828, 0.9688, 0.6262], ["N", 0.3982, 0.5994, 0.439], ["La", 0.5544, 0.4813, 0.9839], ["N", 0.3523, 0.7905, 0.2125], ["O", 0.3368, 0.8622, 0.4519], ["La", 0.3528, 0.2501, 0.825], ["La", 0.8527, 0.917, 0.688], ["N", 0.292, 0.9852, 0.0197], ["N", 0.7437, 0.1426, 0.3108], ["O", 0.4828, 0.3033, 0.268], ["La", 0.3938, 0.2092, 0.4329], ["N", 0.7538, 0.7629, 0.783], ["La", 0.1051, 0.5282, 0.0434], ["La", 0.5496, 0.4673, 0.6766], ["N", 0.2716, 0.1001, 0.2898], ["La", 0.6484, 0.1115, 0.7575], ["O", 0.4519, 0.526, 0.1611], ["O", 0.908, 0.5467, 0.4915], ["La", 0.7052, 0.9588, 0.2284], ["La", 0.2483, 0.6883, 0.3572], ["O", 0.904, 0.4864, 0.7552], ["La", 0.7746, 0.5331, 0.172], ["La", 0.4931, 0.7456, 0.4932], ["O", 0.4079, 0.765, 0.6788], ["La", 0.3286, 0.6048, 0.7862], ["O", 0.1107, 0.7683, 0.4629], ["La", 0.1684, 0.9648, 0.4119], ["O", 0.5041, 0.5854, 0.8252], ["O", 0.7238, 0.172, 0.5822], ["La", 0.8037, 0.6244, 0.6739], ["La", 0.292, 0.451, 0.5413], ["O", 0.568, 0.0513, 0.1546], ["La", 0.9061, 0.0572, 0.9545], ["O", 0.4814, 0.0485, 0.4482], ["O", 0.4004, 0.3251, 0.9986], ["O", 0.1938, 0.1701, 0.8582], ["O", 0.1271, 0.3239, 0.5837], ["N", 0.1356, 0.3615, 0.1475], ["O", 0.476, 0.1202, 0.8232], ["N", 0.2044, 0.9367, 0.6858], ["N", 0.0673, 0.102, 0.473], ["O", 0.2978, 0.3611, 0.3702], ["O", 0.3673, 0.4281, 0.723], ["La", 0.5187, 0.472, 0.3519], ["La", 0.961, 0.2806, 0.1413], ["O", 0.9908, 0.0235, 0.7867], ["La", 0.4126, 0.9607, 0.2844], ["O", 0.6899, 0.3847, 0.0647], ["N", 0.1201, 0.6598, 0.1824], ["O", 0.5737, 0.8398, 0.3114], ["La", 0.6567, 0.0204, 0.4878], ["La", 0.8131, 0.3952, 0.9066], ["O", 0.6897, 0.4092, 0.3159], ["N", 0.5874, 0.9598, 0.6656], ["La", 0.4712, 0.0045, 0.9885], ["O", 0.0253, 0.1039, 0.1106], ["O", 0.017, 0.9124, 0.3079], ["O", 0.9208, 0.4663, 0.0674], ["O", 0.1831, 0.5788, 0.6693], ["O", 0.0822, 0.8319, 0.9856], ["O", 0.8672, 0.2331, 0.9718], ["O", 0.6168, 0.6347, 0.5975], ["O", 0.1364, 0.5114, 0.4297], ["O", 0.2557, 0.614, 0.9585], ["La", 0.2054, 0.1258, 0.108], ["La", 0.9893, 0.8102, 0.1502], ["O", 0.3115, 0.1581, 0.608], ["O", 0.4829, 0.3731, 0.5147], ["N", 0.8205, 0.9268, 0.4632], ["La", 0.5684, 0.7794, 0.7703], ["N", 0.9392, 0.7627, 0.6327], ["La", 0.5109, 0.7181, 0.1541], ["La", 0.0314, 0.4785, 0.6115], ["La", 0.7885, 0.305, 0.4328], ["La", 0.1583, 0.9749, 0.8699], ["N", 0.6656, 0.6318, 0.0713], ["O", 0.8875, 0.672, 0.2558], ["N", 0.5401, 0.8324, 0.9778], ["N", 0.9481, 0.3211, 0.3388], ["La", 0.9235, 0.7674, 0.4363], ["O", 0.7596, 0.004, 0.8585], ["O", 0.6514, 0.4048, 0.8181], ["La", 0.3302, 0.3782, 0.1672], ["La", 0.0025, 0.5276, 0.3161], ["O", 0.8307, 0.9114, 0.0956]]}, "run_times": ["r²SCAN and HSE06 on the channel's crystal in our DFT code (8 atoms): 8 s on 16 vCPUs (Intel Xeon).", "melt, quench and vibrations of the glass with PET-MAD, 6 runs (92 atoms): 809 to 1,671 s each on 4 vCPUs (AMD EPYC, Intel Xeon).", "r²SCAN relaxation of the glass in our DFT code, 6 runs (92 atoms): 412 to 1,314 s each on 16 vCPUs (AMD EPYC).", "levels of the glass in our DFT code, once with HSE06 and twice with dielectric-dependent PBE0, 6 runs (92 atoms): 327 to 481 s each on 16 vCPUs (AMD EPYC).", "melt and quench of the insulator on the channel with PET-MAD, 10 runs (266 atoms): 632 to 1,019 s each on 16 vCPUs (AMD EPYC, Intel Xeon).", "r²SCAN relaxation of the stack in our DFT code, 10 runs (362 atoms): 294 to 663 s each on 16 vCPUs (AMD EPYC, Intel Xeon)."]}